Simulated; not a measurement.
{"title": "On MnCl₂(10-14), one Mn atom takes 2 I in exchange for the surface's halide", "sort": "ligand exchange", "process": "A model of a step in thermal atomic layer etching. Materials and reagents are varied systematically, so this pair needn't be a known or workable etch.", "surface": "MnCl₂(10-14). The reacting atom is one of the top Mn atoms, chosen for its low coordination. It starts with 5 Cl as neighbours, of which no Cl is terminal.", "notation": "Each energy is that of its equation's right side less the left, so it's negative where energy is released. What isn't in square brackets is a gas.", "series": [{"series": "On chlorides, heavier halides and chlorinated surfaces, a metal atom takes 2 I in exchange for the surface's halide", "what_changes": "the surface", "here": "MnCl₂(10-14)"}, {"series": "On the (10-14) face of a dichloride of the CdCl₂ type, a metal atom takes 2 I in exchange for the surface's halide", "what_changes": "the compound", "here": "MnCl₂"}, {"series": "On MnCl₂(10-14), one Mn atom takes 2 of an anionic ligand in exchange for the surface's halide", "what_changes": "the ligand", "here": "I"}, {"series": "On MnCl₂(10-14), one Mn atom takes one I after another", "what_changes": "their number", "here": 2}, {"series": "On chlorides, heavier halides and chlorinated surfaces, a metal atom takes as many I as its valence", "what_changes": "the surface", "here": "MnCl₂(10-14)"}], "method": {"slab": "The slab was cut from the crystal, at r²SCAN+rVV10's lattice, as a stoichiometric and nonpolar one whose ending the learned potential PET-MAD chose. Both its sides were relaxed in r²SCAN+rVV10 before its lowest atoms were held. Its ions start in high spin, all parallel. The searches for lower electronic states keep that order, and no Hubbard U is used. For this record DFT relaxed all but the 18 held atoms of the slab's 72 (Mn₂₄Cl₄₈), in a periodic cell of 13.15 by 13.15 Å at 66° (1.58 nm²) that is 27.5 Å high.", "dft": "Plane-wave PAW DFT in our DFT code, with a cutoff of 570 eV (around which the plane waves fade out), the Γ point alone, Gaussian smearing of 0.02 eV and a dipole correction. Each gas is one molecule in a box, at the same cutoff. Structures were converged on r²SCAN+rVV10's own forces, to 0.03 eV/Å unless a doubt says otherwise, by our optimiser, in which a learned potential only chooses the next point. Each energy is then a single point with a search for lower electronic states, magnetic ones included. The values in HSE06-D3(BJ), rev-vdW-DF2, RPBE and ωB97M-V are such single points on r²SCAN+rVV10's structures, and not those methods' own minima or saddles. RPBE has no dispersion term, so can put a state that dispersion binds, as it does a large adsorbed molecule, far too high.", "search": "Each changed surface was searched with the potential PET-MAD-S 1.6, learned from r²SCAN without spin, with D3(BJ) added, in 144 to 480 relaxations from random starts, short hot dynamics, ligands placed anew and hops of anions. That potential was shown Mg in place of Mn. The lowest forms were then annealed and ranked again by a second learned potential, for further starts. Only forms in which every ligand is whole and bonded to the reacting atom, and no other metal atom has moved by over 1.6 Å, were counted. Those counts include a deeper search, from new starts and with more moves of anions, for the surface with 2 I on its Mn atom and 2 Cl fewer and the surface without its Mn atom and 2 Cl. The vacancy was also searched without the limit on moves, which gained 0.1 eV at most. Molecules' shapes and spins were searched with the learned potential OrbMol-v2. DFT relaxed the lowest one or few of each, and its own lowest is given. A lower form may exist.", "crystal": "The bulk crystal is MnCl₂ in the space group R-3m, relaxed in r²SCAN+rVV10, with a 7×7×7 mesh of k-points. It starts as a ferromagnet, and its largest moment in μB ends at 4.6 in HSE06-D3(BJ), 4.6 in RPBE, 4.5 in rev-vdW-DF2, 4.6 in r²SCAN+rVV10 and 4.6 in ωB97M-V."}, "known_errors": ["This sort missed our check against the temperatures at which chlorosilanes and TiCl₄ begin to etch fluoride powders, which tests only an order. Over 17 cases, the energy of an atom's whole removal from one flat face in r²SCAN+rVV10 put 28 of 38 like pairs (74%) in the measured order, where the mark was 75% and chance gives 50%. Those cases rest on seven slabs, and no other ligand or sort of surface was tested.", "A search with twice the effort and another seed led DFT to a form of one of the changed surfaces over 0.1 eV lower in 11 of 46 repeated cases (by up to 1.33 eV). Those repeats were made without any deeper search. On halides, slabs with 1.5 to 2.1 times the atoms changed 12 cases' energies by 0.076 eV on average (2.1% of their mean size), and by at most 0.22. VASP, on the same structures and where it found the same total moments, changed 26 cases' energies by 0.035 eV on average (1.3% of their mean size), and by at most 0.18. A finer k-mesh changed 24 cases' energies by 0.007 eV on average (0.2% of their mean size), and by at most 0.08.", "With two or more ligands on the atom, one search alone can miss a far lower form. ", "Molecules and crystals passed our check of the changes between like cases, against measured or tabulated enthalpies, which include the vibrations that these energies lack. r²SCAN+rVV10's mean errors, with their shares of the enthalpies' mean size, were 0.17 eV (5%) for 19 sublimations of halides, 0.10 eV (9%) for 13 gaseous dimers and adducts, 0.31 eV (33%) for 9 gas reactions that each exchange two to four F for Cl (half of it from InF₃ alone) and 0.33 eV (35%) for 4 reactions that form gaseous acetylacetonates. In the first two groups its values mostly lie above the enthalpies. On r²SCAN+rVV10's structures the four shares were 4, 8, 50 and 52% in HSE06-D3(BJ); 11, 10, 39 and 46% in rev-vdW-DF2; 43, 42, 41 and 53% in RPBE; 4, 5, 35 and 24% in ωB97M-V.", "Energies are electronic ones, extrapolated to no smearing, with no zero-point, thermal or entropy terms and no spin–orbit coupling. They hold for this slab and coverage, and the slab's size wasn't varied for this case.", "These are differences between minima. No barrier was calculated, nor any decomposition of the ligands, and each gas is the one written molecule, though some would condense or form larger ones."], "values": [{"quantity": "energy to take up the last ligand from its acid", "definition": "[the surface with 1 I on its Mn atom and 1 Cl fewer] + HI → [the surface with 2 I on its Mn atom and 2 Cl fewer] + HCl", "eV": {"r²SCAN+rVV10": -0.08, "HSE06-D3(BJ)": -0.24, "rev-vdW-DF2": -0.09, "RPBE": 0.03, "ωB97M-V": -0.11}, "agreement": "The 4 methods with dispersion agree on the sign, and span 0.16 eV."}, {"quantity": "energy for the atom to leave with its ligands", "definition": "[the surface with 2 I on its Mn atom and 2 Cl fewer] → [the surface without its Mn atom and 2 Cl] + MnI₂", "eV": {"r²SCAN+rVV10": 2.74, "HSE06-D3(BJ)": 3.14, "rev-vdW-DF2": 2.31, "RPBE": 0.78, "ωB97M-V": 3.03}, "agreement": "The 4 methods with dispersion agree on the sign, and span 0.83 eV, or 30% of r²SCAN+rVV10's value. RPBE, without dispersion, has the same sign as r²SCAN+rVV10."}, {"quantity": "energy for the atom to leave as its plain halide", "definition": "[the starting surface] → [the surface without its Mn atom and 2 Cl] + MnCl₂", "eV": {"r²SCAN+rVV10": 2.81, "HSE06-D3(BJ)": 3.01, "rev-vdW-DF2": 2.31, "RPBE": 1.07, "ωB97M-V": 3.09}, "agreement": "The 4 methods with dispersion agree on the sign, and span 0.78 eV, or 28% of r²SCAN+rVV10's value. RPBE, without dispersion, has the same sign as r²SCAN+rVV10."}, {"quantity": "energy of the whole removal from this site", "definition": "[the starting surface] + 2 HI → [the surface without its Mn atom and 2 Cl] + MnI₂ + 2 HCl", "eV": {"r²SCAN+rVV10": 2.58, "HSE06-D3(BJ)": 2.69, "rev-vdW-DF2": 2.13, "RPBE": 0.84, "ωB97M-V": 2.82}, "agreement": "The 4 methods with dispersion agree on the sign, and span 0.69 eV, or 27% of r²SCAN+rVV10's value. RPBE, without dispersion, has the same sign as r²SCAN+rVV10."}, {"quantity": "energy of the whole removal from the bulk crystal", "definition": "[one Mn atom's share of the bulk crystal] + 2 HI → MnI₂ + 2 HCl", "eV": {"r²SCAN+rVV10": 2.06, "HSE06-D3(BJ)": 2.09, "rev-vdW-DF2": 1.72, "RPBE": 0.63, "ωB97M-V": 2.2}, "agreement": "The 4 methods with dispersion agree on the sign, and span 0.48 eV, or 23% of r²SCAN+rVV10's value. RPBE, without dispersion, has the same sign as r²SCAN+rVV10."}], "states": {"about": "All of these are r²SCAN+rVV10's, unless a key names another method. An atom's number is its place in the cell, and a bonded neighbour is any atom within about 1.3 times the sum of the covalent radii. Atoms' moments are Hirshfeld's. A slab's gap and edges are those of the whole thin slab at its k-points, surface states and underside included, so they aren't the material's own. Where a molecule has no bound empty level, its LUMO is a state of its box. The dipole is the whole cell's, and is positive where its positive end is on top. Numbers differ from state to state. Positions are those of the reacting atom, its ligands and their bonded neighbours, or of the atoms around a vacancy, with the vacuum along +z.", "each": [{"state": "the starting surface", "formula": "Mn₂₄Cl₄₈", "bonded_neighbours_Å": {"Mn10": "Cl62 2.41, Cl61 2.41, Cl28 2.46, Cl59 2.59, Cl60 2.59"}, "bonds_that_tie_it_to_the_surface_Å": {"Mn10": [2.41, 2.41, 2.46, 2.59, 2.59]}, "bader_charges_e": {"Mn10": 1.41}, "moments_muB": {"cell": 120.0, "Mn10": 4.63, "sizes on the other Mn": "4.61 to 4.63"}, "gap_eV": {"r²SCAN+rVV10": 2.5, "HSE06-D3(BJ)": 4.2}, "band_edges_from_the_vacuum_eV": {"r²SCAN+rVV10": {"highest_filled": -6.2, "lowest_empty": -3.71}, "HSE06-D3(BJ)": {"highest_filled": -7.09, "lowest_empty": -2.89}}, "dipole_e_Å": 0.0, "positions_Å": "Mn10 12.88 0.41 13.81; Cl28 13.06 0.14 11.37; Cl59 15.41 -0.12 13.95; Cl60 12.34 -2.12 13.95; Cl61 13.61 2.65 14.31; Cl62 10.54 0.65 14.31"}, {"state": "the surface with 1 I on its Mn atom and 1 Cl fewer", "formula": "Mn₂₄ICl₄₇", "other_starts_relaxed_by_dft_lie_higher_by_eV": [0.0, 0.34, 1.06], "bonded_neighbours_Å": {"Mn10": "Cl61 2.43, Cl28 2.47, Cl59 2.55, Cl60 2.60, I72 2.75"}, "bonds_that_tie_it_to_the_surface_Å": {"Mn10": [2.43, 2.47, 2.55, 2.6]}, "ligands'_bonds_to_metal_atoms_Å": ["I: I72–Mn10 2.75, I72–Mn15 2.74"], "rise_from_its_starting_place_Å": 0.08, "bader_charges_e": {"Mn10": 1.35, "I72": -0.56}, "moments_muB": {"cell": 120.0, "Mn10": 4.63, "I72": 0.17, "sizes on the other Mn": "4.60 to 4.63"}, "gap_eV": {"r²SCAN+rVV10": 2.36, "HSE06-D3(BJ)": 3.94}, "dipole_e_Å": -0.04}, {"state": "the surface with 2 I on its Mn atom and 2 Cl fewer", "formula": "Mn₂₄I₂Cl₄₆", "other_starts_relaxed_by_dft_lie_higher_by_eV": [0.06, 0.06], "bonded_neighbours_Å": {"Mn10": "Cl60 2.43, Cl28 2.48, Cl59 2.68, I71 2.72, I72 2.83"}, "bonds_that_tie_it_to_the_surface_Å": {"Mn10": [2.43, 2.48, 2.68]}, "ligands'_bonds_to_metal_atoms_Å": ["I: I71–Mn10 2.72, I71–Mn22 2.76", "I: I72–Mn10 2.83, I72–Mn15 2.89, I72–Mn24 2.93"], "rise_from_its_starting_place_Å": 0.12, "bader_charges_e": {"Mn10": 1.3, "I71": -0.56, "I72": -0.56, "sum over the ligands": -1.11}, "moments_muB": {"cell": 120.0, "Mn10": 4.62, "I71": 0.18, "I72": 0.2, "sizes on the other Mn": "4.60 to 4.63"}, "gap_eV": {"r²SCAN+rVV10": 2.33, "HSE06-D3(BJ)": 3.9}, "band_edges_from_the_vacuum_eV": {"r²SCAN+rVV10": {"highest_filled": -6.08, "lowest_empty": -3.75}, "HSE06-D3(BJ)": {"highest_filled": -6.84, "lowest_empty": -2.94}}, "dipole_e_Å": -0.04, "positions_Å": "Mn10 12.84 0.40 13.92; Mn15 9.71 -1.60 13.85; Mn22 16.06 2.42 13.88; Mn24 12.50 -2.37 11.49; Cl28 13.04 0.11 11.47; Cl59 15.48 -0.07 13.94; Cl60 10.43 0.67 14.11; I71 13.53 2.85 14.89; I72 12.43 -2.36 14.42"}, {"state": "HI", "formula": "HI", "bonded_neighbours_Å": {"H1": "I2 1.61"}, "bader_charges_e": {"H1": -0.06, "I2": 0.06}}, {"state": "HCl", "formula": "HCl", "bonded_neighbours_Å": {"H1": "Cl2 1.28"}, "bader_charges_e": {"H1": 0.29, "Cl2": -0.29}}, {"state": "the surface without its Mn atom and 2 Cl", "formula": "Mn₂₃Cl₄₆", "bonded_neighbours_Å": {"Cl27": "Mn22 2.41, Mn23 2.41", "Cl58": "Mn21 2.30, Mn22 2.53", "Cl59": "Mn14 2.30, Mn23 2.53", "Mn22": "Cl27 2.41, Cl58 2.53, Cl52 2.53, Cl57 2.61, Cl48 2.61, Cl46 2.66", "Mn23": "Cl27 2.41, Cl59 2.53, Cl52 2.53, Cl44 2.61, Cl55 2.61, Cl50 2.66", "Mn21": "Cl58 2.30, Cl63 2.35, Cl57 2.43, Cl56 2.44", "Mn14": "Cl59 2.30, Cl60 2.35, Cl44 2.43, Cl45 2.44"}, "moments_muB": {"cell": 115.0, "sizes on the other Mn": "4.60 to 4.63"}, "gap_eV": {"r²SCAN+rVV10": 2.47, "HSE06-D3(BJ)": 4.17}, "dipole_e_Å": 0.17, "positions_Å": "Mn14 9.83 -2.12 13.86; Mn21 16.43 2.19 13.86; Mn22 15.44 -0.28 11.58; Mn23 12.49 -2.21 11.58; Cl27 13.07 0.13 11.41; Cl58 15.49 0.10 14.08; Cl59 12.12 -2.10 14.08"}, {"state": "MnI₂", "formula": "MnI₂", "bonded_neighbours_Å": {"Mn1": "I3 2.51, I2 2.51"}, "bader_charges_e": {"Mn1": 1.09, "I2": -0.55, "I3": -0.55}, "moments_muB": {"molecule": 5.0, "Mn1": 4.78, "I2": 0.11, "I3": 0.11}, "homo_lumo_gap_eV": {"r²SCAN+rVV10": 2.99, "HSE06-D3(BJ)": 3.89}, "positions_Å": "Mn1 8.00 8.00 8.00; I2 9.88 9.32 9.02; I3 6.13 6.69 6.97"}, {"state": "MnCl₂", "formula": "MnCl₂", "bonded_neighbours_Å": {"Mn1": "Cl2 2.16, Cl3 2.16"}, "bader_charges_e": {"Mn1": 1.31, "Cl3": -0.66}, "moments_muB": {"molecule": 5.0, "Mn1": 4.75, "Cl2": 0.13, "Cl3": 0.13}}]}, "run_times": ["r²SCAN+rVV10 relaxation in our DFT code, with the learned potential PET-MAD choosing the steps, 10 runs (69 to 72 atoms): 179 to 760 s each on 16 vCPUs (AMD EPYC, Intel Xeon).", "r²SCAN+rVV10 single point in our DFT code, with a search for lower electronic states, 10 runs (69 to 72 atoms): 123 to 402 s each on 16 vCPUs (AMD EPYC, Intel Xeon).", "search for low forms with the learned potential PET-MAD and D3(BJ), 7 runs (69 to 72 atoms): 403 to 1,474 s each on 16 vCPUs (AMD EPYC, Intel Xeon).", "search for low forms with the learned potential PET-MAD and D3(BJ) (72 atoms): 858 s on 32 vCPUs (AMD EPYC).", "rev-vdW-DF2 single point in our DFT code, with a search for lower electronic states, 5 runs (69 to 72 atoms): 45 to 89 s each on 16 vCPUs (AMD EPYC, Intel Xeon 6975P-C).", "RPBE single point in our DFT code, with a search for lower electronic states, 5 runs (69 to 72 atoms): 33 to 190 s each on 16 vCPUs (AMD EPYC, Intel Xeon).", "HSE06-D3(BJ) single point in our DFT code, with a search for lower electronic states, 3 runs (69 to 72 atoms): 20 to 24 s each on one H200.", "ωB97M-V single point in our DFT code, with a search for lower electronic states, 2 runs (69 to 72 atoms): 53 to 66 s each on one H200.", "anneals by molecular dynamics, and relaxations with a learned potential, and not DFT, 4 runs (69 to 72 atoms): 59 to 120 s each on one shared H100.", "HSE06-D3(BJ) single point in our DFT code, with a search for lower electronic states, 2 runs (72 atoms): 475 to 1,422 s each on 16 vCPUs (AMD EPYC, AMD EPYC 9755).", "ωB97M-V single point in our DFT code, with a search for lower electronic states, 2 runs (72 atoms): 1,996 to 2,531 s each on 16 vCPUs (AMD EPYC).", "search for a molecule's low forms with the learned potential OrbMol-v2, 4 runs (2 to 3 atoms): 9 to 31 s each on 8 vCPUs (AMD EPYC, Intel Xeon).", "r²SCAN+rVV10 relaxation of a molecule in our DFT code, with the learned potential OrbMol-v2 choosing the steps, 4 runs (2 to 3 atoms): 12 to 83 s each on 16 vCPUs (AMD EPYC).", "r²SCAN+rVV10 single point of a molecule in our DFT code, with a search for lower electronic states, 3 runs (2 to 3 atoms): 37 to 61 s each on 8 vCPUs (AMD EPYC).", "rev-vdW-DF2 single point of a molecule in our DFT code, with a search for lower electronic states, 3 runs (2 to 3 atoms): 21 to 35 s each on 8 vCPUs (AMD EPYC).", "RPBE single point of a molecule in our DFT code, with a search for lower electronic states, 3 runs (2 to 3 atoms): 9 to 20 s each on 8 vCPUs (AMD EPYC).", "HSE06-D3(BJ) single point of a molecule in our DFT code, with a search for lower electronic states, 2 runs (2 atoms): 17 to 23 s each on 8 vCPUs (AMD EPYC).", "ωB97M-V single point of a molecule in our DFT code, with a search for lower electronic states, 2 runs (2 atoms): 60 to 90 s each on 8 vCPUs (AMD EPYC).", "ωB97M-V single point in our DFT code, with a search for lower electronic states (69 atoms): 72 s on one H100.", "r²SCAN+rVV10 single point of a molecule in our DFT code, with a search for lower electronic states (3 atoms): 71 s on 16 vCPUs (Intel Xeon).", "rev-vdW-DF2 single point of a molecule in our DFT code, with a search for lower electronic states (3 atoms): 28 s on 16 vCPUs (AMD EPYC).", "RPBE single point of a molecule in our DFT code, with a search for lower electronic states (3 atoms): 33 s on 16 vCPUs (Intel Xeon).", "HSE06-D3(BJ) single point of a molecule in our DFT code, with a search for lower electronic states (3 atoms): 29 s on 16 vCPUs (AMD EPYC).", "ωB97M-V single point of a molecule in our DFT code, with a search for lower electronic states (3 atoms): 152 s on 16 vCPUs (AMD EPYC 9755).", "HSE06-D3(BJ) single point of a molecule in our DFT code, with a search for lower electronic states (3 atoms): 15 s on one H200.", "ωB97M-V single point of a molecule in our DFT code, with a search for lower electronic states (3 atoms): 23 s on one H200.", "r²SCAN+rVV10 single point of the bulk crystal in our DFT code, with a search for lower electronic states (3 atoms): 7 s on 16 vCPUs (AMD EPYC).", "rev-vdW-DF2 single point of the bulk crystal in our DFT code, with a search for lower electronic states (3 atoms): 6 s on 16 vCPUs (AMD EPYC).", "RPBE single point of the bulk crystal in our DFT code, with a search for lower electronic states (3 atoms): 6 s on 16 vCPUs (AMD EPYC).", "HSE06-D3(BJ) single point of the bulk crystal in our DFT code, with a search for lower electronic states (3 atoms): 14 s on one H100.", "ωB97M-V single point of the bulk crystal in our DFT code, with a search for lower electronic states (3 atoms): 23 s on one H200."]}